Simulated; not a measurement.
{"formula": "MgVO2", "space_group": "Fd-3m", "property": "effective masses", "method": {"name": "r²SCAN+U without spin–orbit coupling or phonons, as the bare bands' conductivity masses, averaged over each edge's carriers at 300 K", "program": "The DFT code and BoltzTraP2 26.3.1"}, "notes": ["The distance to the next band is the least at one k-point, among the states within 0.1 eV of the edge.", "The masses are averaged over magnetic domains.", "The moments are held in their order, which a real crystal may have lost at 300 K. Another order, even of nearly the same energy, can halve or double a heavy mass.", "These masses can depend strongly on the U, and with the same U two codes differed by a quarter in one of our tests. Real carriers in such a crystal may hop as small polarons, which are left out.", "The remaining notes are on the crystal's structure and ground state.", "In our tests on oxides, the gap in r²SCAN with a U missed measured ones by 0.5 eV on average, and was about as often too wide as too narrow.", "r²SCAN+U can choose the wrong magnetic order, or give one to a crystal that really has none."], "caution": "Some of these results are doubtful; see the notes after them.", "values": {"electron_mass_mₑ": 0.4, "electron_density_of_states_mass_mₑ": 0.39, "effective_density_of_conduction_states_at_300_K_per_cm3": 6.1e+18, "distance_to_the_next_conduction_band_of_its_spin_eV": 0.66, "hole_mass_mₑ": 7.3, "hole_density_of_states_mass_mₑ": 9.6, "effective_density_of_valence_states_at_300_K_per_cm3": 7.4e+20, "distance_to_the_next_valence_band_of_its_spin_eV": 0.03}, "structure": {"origin_choice": 2, "cell": {"a": 8.526}, "sites": [["Mg", "16c", 0, 0, 0], ["V", "16d", 0.5, 0.5, 0.5], ["O", "32e", 0.2459, 0.2459, 0.2459]], "relaxed_in": "r²SCAN+U (U = 1 eV on V)", "starting_structure": "a calculated one from the Open Quantum Materials Database"}, "ground_state": {"method": "r²SCAN+U", "program": "dft", "energy_above_hull_meV_per_atom": 3, "magnetic_order": "antiferromagnetic"}, "notes_on_the_results": {"notes": ["The magnetic cell is twice as large as the crystal's primitive cell. That folds the bands, so the next band can be the same one, brought from another wavevector.", "The remaining notes are on the crystal's structure and ground state.", "The lowest calculated mixture of competing phases rests on the fitted energy of V, with which that metal's compounds are usually off by 0.1 eV for each of its atoms, and seldom by over 0.3. Alloys and other metal-rich compounds of V are left out in r²SCAN+U, and one of them might lower the mixture.", "In its magnetic order, a distortion shifts atoms by up to 0.03 Å, which is averaged out in the structure that is given."], "on_the_method": {"known_error": "We have no test on magnets or on bands as narrow as its holes', whose masses depend strongly on the functional and the U, and whose real carriers often hop as small polarons."}}, "run_times": {"this_property": ["r²SCAN+U single point with band energies, 5 runs (32 atoms, 108 k-points, spin-polarised): from 30 s (bands at 30 k-points) to 3.1 min (bands at 320 k-points) on 16 vCPUs (AMD EPYC), summing to 10 min.", "BoltzTraP2, band interpolation and Boltzmann transport (32 atoms, 16 bands, 429 irreducible k-points): 8 s on 4 vCPUs (AMD EPYC).", "Together these used 2.7 vCPU-hours."]}}